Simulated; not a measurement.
{"formula": "YMgPt2Si2", "space_group": "P-3m1", "property": "relaxed structure and formation energy", "method": {"name": "r²SCAN", "program": "our DFT code", "known_error": "On alloys and other crystals with few anions or none in our tests, it missed measured formation enthalpies by 0.05 eV per atom and volumes by 1.5% on average. Its competing phases and elements may have used any of our builds. Put on one zero, their energies agreed within 0.13 meV per atom in nine of ten, but about one magnetic run in fifty ended in another state."}, "notes": ["A learned potential took the relaxation's first steps, and DFT finished it. No distortion of lower symmetry was looked for, except any that an order of spins or orbitals brings, so the crystal may be unstable against one.", "The values with spin–orbit coupling rest on a further run, with no atom moved. All the others leave it out. In our tests on six compounds, our DFT code and VASP differed by 0.01 eV per atom on average in the coupling's effect on the formation energy.", "The hull is built from a list of measured and predicted phases of these elements, in the same method. Most of those were relaxed by a learned potential and then loosely by DFT, which in a few left the potential's cell as it was.", "In our tests the cohesive energies of 22 transition metals missed by 0.4 eV per atom on average, and a compound carries its elements' errors in proportion.", "The states at the Fermi level are averaged over about 0.1 eV.", "The formation energy is relative to hcp Y (ferromagnetic in r²SCAN, unlike the real metal; the moments lower that metal by about 40 meV per Y atom), hcp Mg, fcc Pt and diamond Si.", "Our list of phases has no other structure of this formula, so none was compared."], "values": {"formation_energy_eV_per_atom": -1.019, "energy_above_hull_meV_per_atom": 29, "cohesive_energy_eV_per_atom": 5.44, "band_gap_eV": 0.0, "states_at_fermi_level_per_eV_per_atom": 0.36, "unenhanced_sommerfeld_coefficient_mJ_per_K2_per_mol_of_atoms": 0.84, "density_g_per_cm3": 8.86, "volume_Å3_per_atom": 17.47, "magnetic_order": "none", "formation_energy_with_spin_orbit_eV_per_atom": -1.007, "band_gap_with_spin_orbit_eV": 0.0, "states_at_fermi_level_with_spin_orbit_per_eV_per_atom": 0.36, "dimensions_of_bonding": 3, "is_polar": false, "nearest_neighbours_Å": {"Pt–Si": 2.43, "Mg–Pt": 2.81, "Y–Si": 3.14}, "neighbours": {"Y": "6 Si at 3.14 Å, 6 Pt at 3.15 Å and 2 Mg at 3.41 Å", "Mg": "6 Pt at 2.81 Å, 6 Si at 2.82 Å and 2 Y at 3.41 Å", "Pt": "4 Si (3 at 2.43 and 1 at 2.82 Å), 3 Mg at 2.81 Å and 3 Y at 3.15 Å", "Si": "4 Pt (3 at 2.43 and 1 at 2.82 Å), 3 Mg at 2.82 Å and 3 Y at 3.14 Å"}, "shortest_distances_of_other_pairs_Å": {"Pt–Pt": 3.71, "Si–Si": 3.74}, "lowest_mixture_of_other_formulas": [{"formula": "Mg4Pt4Si3", "space_group": "C2/c", "share_of_atoms": 0.458, "formation_energy_eV_per_atom": -0.844, "structure_is_by_analogy": true}, {"formula": "YPtSi", "space_group": "Pmmn", "share_of_atoms": 0.312, "formation_energy_eV_per_atom": -1.292, "structure_is_by_analogy": true}, {"formula": "Y2PtSi3", "space_group": "P6/mmm", "share_of_atoms": 0.125, "formation_energy_eV_per_atom": -1.089, "structure_is_by_analogy": true}, {"formula": "YPt2Si2", "space_group": "P4/nmm", "share_of_atoms": 0.104, "formation_energy_eV_per_atom": -1.167, "structure_is_from": "the Materials Project"}], "energy_above_that_mixture_meV_per_atom": 29}, "structure": {"cell": {"a": 4.215, "c": 6.814}, "sites": [["Y", "1a", 0, 0, 0], ["Mg", "1b", 0, 0, 0.5], ["Pt", "2d", "1/3", "2/3", 0.2946], ["Si", "2d", "1/3", "2/3", 0.708]], "relaxed_in": "r²SCAN", "before_relaxation": {"source": "a calculated one from the Alexandria database", "space_group": "P-3m1", "cell": {"a": 4.246, "c": 6.794}, "sites": [["Y", "1a", 0, 0, 0], ["Mg", "1b", 0, 0, 0.5], ["Pt", "2d", "1/3", "2/3", 0.2953], ["Si", "2d", "1/3", "2/3", 0.7104]]}}, "notes_on_the_results": {"notes": ["No lower state came from starting with parallel spins."]}, "run_times": {"relaxation_and_ground_state": ["The learned potential PET-MAD, first guess at the structure, which DFT may not use (6 atoms): 11 s on 4 vCPUs (AMD EPYC).", "Our DFT code, r²SCAN single point, 5 runs (6 atoms): from 6 s (144 k-points, spin-polarised) to 13 s (450 k-points, spin-polarised, light settings) on 4 vCPUs (AMD EPYC), summing to 44 s.", "Our DFT code, r²SCAN relaxation (6 atoms, 450 k-points, 5 steps): 16 s on 4 vCPUs (AMD EPYC).", "Our DFT code, r²SCAN relaxation (6 atoms, 972 k-points, 5 steps): 8 s on 16 vCPUs (AMD EPYC).", "Our DFT code, r²SCAN single point with band energies (6 atoms, 450 k-points, bands at 231 k-points): 16 s on 4 vCPUs (AMD EPYC).", "Our DFT code, r²SCAN single point with density of states (6 atoms, 240 k-points, 1,920-point k-mesh for the density of states): 9 s on 4 vCPUs (AMD EPYC).", "Our DFT code, r²SCAN+SOC single point with density of states (6 atoms, 240 k-points, 1,920-point k-mesh for the density of states): 17 s on 16 vCPUs (AMD EPYC).", "Together these used 13 vCPU-minutes."]}}